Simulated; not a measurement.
{"material": "amorphous Ge₃₄Se₄₆Te₂₀", "nominal_atomic_percent": {"Ge": 34.0, "Se": 46.0, "Te": 20.0}, "how_its_cells_were_made": "A learned potential (a NEP) cooled 6 melts of about 100 atoms (starting temperature 1200 K) at 0.7 K/ps, under 0.3 GPa, and another, PET-MAD, annealed them. VASP, in r²SCAN+rVV10 without spin, then relaxed each glass's atoms and volume at 0 K. The melts were cooled under a load, which was chosen to bring six trial glasses near their measured densities. So fast a quench leaves more disorder than a real glass has, and the composition may really crystallise or unmix.", "cell": "Number 4 of 6. One cell's values scatter about the glass's.", "atoms_in_the_cell": {"Ge": 34, "Se": 46, "Te": 20}, "structure": {"method": "A learned potential's quench, last relaxed in r²SCAN+rVV10 by our DFT code.", "cubic_cell_side_angstrom": 14.615, "positions_angstrom": {"Ge": [[6.57, 11.57, 4.39], [1.78, 9.15, 7.23], [2.3, 2.58, 5.63], [3.77, 3.82, 3.9], [6.22, 8.08, 10.58], [4.36, 14.6, 4.15], [13.09, 4.68, 11.5], [4.46, 3.51, 0.13], [8.6, 8.72, 3.61], [12.0, 13.62, 6.84], [5.4, 13.66, 7.58], [6.92, 5.92, 8.44], [12.3, 5.44, 0.13], [13.68, 2.15, 5.88], [13.24, 10.66, 7.04], [5.41, 2.93, 9.35], [10.3, 0.09, 8.34], [8.24, 12.23, 2.67], [12.46, 2.94, 8.54], [10.82, 6.23, 3.23], [4.85, 10.48, 13.14], [4.1, 6.56, 6.2], [2.18, 8.32, 0.9], [7.87, 1.12, 12.83], [4.87, 6.94, 13.57], [11.56, 11.66, 10.05], [7.8, 0.59, 5.11], [0.09, 5.23, 14.26], [3.27, 11.88, 9.81], [3.97, 0.55, 11.21], [10.27, 0.34, 0.81], [0.64, 11.06, 1.06], [6.08, 3.14, 3.17], [13.56, 13.58, 0.44]], "Se": [[11.08, 4.91, 12.77], [3.83, 8.42, 12.07], [12.58, 1.02, 1.05], [9.75, 10.44, 2.46], [0.61, 10.74, 5.81], [4.35, 12.25, 3.95], [0.13, 6.27, 12.12], [5.94, 0.77, 2.54], [10.68, 6.03, 5.6], [1.71, 9.76, 2.74], [1.11, 6.27, 1.49], [11.44, 11.54, 5.77], [4.07, 8.95, 6.63], [11.46, 2.88, 6.39], [3.2, 12.84, 7.61], [0.02, 2.12, 8.07], [1.22, 9.68, 13.81], [11.56, 4.29, 2.1], [3.14, 2.49, 10.23], [4.98, 5.98, 9.75], [0.27, 3.49, 4.43], [3.65, 6.22, 3.89], [3.64, 4.97, 13.1], [2.36, 13.42, 11.45], [12.52, 5.19, 9.26], [12.92, 11.51, 1.41], [2.38, 5.55, 7.55], [7.69, 8.11, 8.46], [8.83, 2.13, 0.27], [2.86, 3.01, 1.78], [13.38, 12.58, 8.65], [1.28, 13.35, 0.75], [9.63, 13.04, 9.94], [4.54, 8.11, 1.01], [8.63, 6.7, 2.41], [13.38, 14.51, 5.15], [5.29, 0.99, 6.18], [12.89, 8.65, 8.27], [2.13, 0.49, 4.18], [12.33, 8.03, 2.81], [6.33, 9.23, 4.0], [11.32, 1.47, 10.01], [8.45, 1.23, 7.56], [12.89, 13.66, 12.76], [6.42, 4.35, 1.1], [6.19, 5.43, 6.21]], "Te": [[0.59, 6.96, 6.47], [7.44, 6.95, 13.06], [1.43, 10.02, 9.7], [6.97, 3.53, 11.6], [12.74, 11.14, 12.27], [10.11, 8.5, 5.74], [14.03, 2.26, 11.77], [10.0, 14.06, 3.28], [11.91, 7.99, 0.32], [5.07, 1.07, 13.64], [0.93, 2.74, 14.06], [7.46, 9.66, 13.73], [8.26, 3.19, 4.51], [8.74, 4.45, 9.66], [5.63, 11.17, 10.56], [10.62, 9.41, 9.23], [6.22, 0.18, 9.81], [7.26, 11.96, 6.87], [9.88, 12.87, 13.9], [7.29, 12.8, 0.28]]}}, "density": {"method": "The volume that VASP's r²SCAN+rVV10 gave after the learned potential's quench.", "known_error": "It was about 4% under the measured density in 32 chalcogenide glasses and films.", "g_per_cm3": 4.6}, "thermal_conductivity": {"method": "Calculated by the harmonic theory of Allen and Feldman, in r²SCAN+rVV10 without spin, by our plane-wave PAW DFT code. That relaxed the cell's atoms again at its volume, to 0.003 eV/Å, and found its force constants by perturbation theory, at 300 eV and Γ. They were interpolated to 4×4×4 wavevectors, with the long-ranged forces of the Born charges. A mode's diffusivity sums its couplings to the others by the heat flux, and we gave that sum's delta function a Gaussian's standard deviation of 0.38 meV, which is four spacings of the lower half of the modes. The modes have Bose–Einstein statistics, and the structure is frozen at every temperature. Anharmonicity, the long free paths of sound waves, any electrons' heat and a film's interfaces are left out.", "known_error": "It usually reads low, and it failed its check on changes. For about 35 chalcogenide glasses and films at room temperature, it gave a median of about 0.75 of the measured value, and 0.6 to 1.15 for eight in ten. Most bulk selenides read about 0.7, as did Ge₂Sb₂Te₅, the best-measured film, while one laboratory's films and two Te-rich glasses mostly read high. It followed the changes among bulk Ge–Ga–Se glasses, but among like tellurides it did worse than assuming none. Other temperatures are unchecked, and many such glasses soften or crystallise below 600 K.", "cautions": ["Some of these results are doubtful; see the notes after them."], "at_300_k_w_per_m_k": 0.13, "along_x_y_and_z_at_300_k_w_per_m_k": [0.115, 0.148, 0.126], "by_temperature_w_per_m_k": {"100 K": 0.118, "150 K": 0.124, "200 K": 0.127, "250 K": 0.129, "300 K": 0.13, "400 K": 0.13, "500 K": 0.131, "600 K": 0.131}, "notes_on_the_results": {"cautions": ["In this cell, some interpolated modes away from Γ are imaginary, and are left out."]}}, "dielectric_response": {"method": "Perturbation theory in r²SCAN+rVV10 by our DFT code, on one shifted k-point, with the ions' part from the harmonic modes at Γ. One soft mode can dominate that part in a cell.", "known_error": "These weren't checked against measurements, and defect levels in a quenched cell's gap can inflate them. In 99 chalcogenide cells the electronic constant was a median 6% above that of a method in VASP, and the static one 9%. In this cell, the program warned that the k-points may be too few for this response.", "electronic_dielectric_constant": 8.37, "static_dielectric_constant": 14.5, "mean_born_charges_e": {"Ge": 2.18, "Se": -1.35, "Te": -0.6}}, "run_times": ["r²SCAN+rVV10 relaxation, perturbation theory with a field and Allen–Feldman sums in our DFT code (100 atoms): 1,180 s on 16 vCPUs (AMD EPYC)."]}